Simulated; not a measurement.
{"formula": "CoFe2V3(PO4)6", "space_group": "P1", "property": "relaxed structure and formation energy", "method": {"name": "r²SCAN+U (U = 2.3 eV on Co, 2.5 eV on Fe and 1 eV on V)", "program": "dft", "known_error": "On oxides and halides with a U in our tests, it missed measured formation enthalpies by 0.03 eV per atom and volumes by 1% on average. Its competing phases and elements may have used any of our builds. Put on one zero, their energies agreed within 0.13 meV per atom in nine of ten, but about one magnetic run in fifty ended in another state."}, "notes": ["A learned potential took the relaxation's first steps, and DFT finished it. No distortion of lower symmetry was looked for, except any that an order of spins or orbitals brings, so the crystal may be unstable against one.", "The hull is built from a list of measured and predicted phases of these elements, in the same method. Most of those were relaxed by a learned potential and then loosely by DFT, which in a few left the potential's cell as it was.", "The energies of the metals with a U, and of O₂, F₂ and Cl₂, each have a shift that is fitted to measured formation enthalpies.", "A label such as Fe1 counts that element's sites, in the structure's order.", "The formation energy is relative to Co's fitted energy, Fe's fitted energy, V's fitted energy, black P (measured enthalpies usually start from red P or else from white P, which lies higher) and O₂'s fitted energy.", "In our tests on oxides, the gap in r²SCAN with a U missed measured ones by 0.5 eV on average, and was about as often too wide as too narrow.", "r²SCAN+U can choose the wrong magnetic order, or give one to a crystal that really has none.", "With a U, an order of the d orbitals can distort a crystal far more than it really does."], "caution": "Some of these results are doubtful; see the notes after them.", "values": {"formation_energy_eV_per_atom": -2.327, "energy_above_hull_meV_per_atom": 41, "band_gap_eV": 0.6, "gap_is_direct": false, "least_direct_gap_eV": 0.64, "density_g_per_cm3": 3.44, "volume_Å3_per_atom": 11.96, "magnetic_order": "ferrimagnetic", "kind_of_order_is_decided_in_this_method": false, "net_moment_μB_per_formula_unit": 4.0, "dimensions_of_bonding": 3, "is_polar": true, "nearest_neighbours_Å": {"P–O": 1.48, "V–O": 1.84, "Co–O": 1.97, "Fe–O": 2.08}, "neighbours": {"Co": "6 O at 1.97 to 2.15 Å [CoO₆ octahedron, angles 80 to 100°]", "Fe1": "6 O at 2.14 to 2.23 Å", "Fe2": "6 O at 2.08 to 2.21 Å [FeO₆ octahedron, angles 71 to 106°]", "V1 and V3": "6 O at 1.84 to 2.06 Å [VO₆ octahedron, uneven bonds, angles 78 to 99°]", "V2": "6 O at 1.84 to 1.99 Å [VO₆ octahedron, angles 81 to 97°]", "P1, P2, P3, P4, P5 and P6": "4 O at 1.48 to 1.56 Å", "O1, O5 and O20": "1 P at 1.48 Å and 1 Co at 1.97 to 2.00 Å (P–O–Co 148 to 151°)", "O2, O6, O7, O10, O11, O14, O15, O19 and O23": "1 P at 1.55 to 1.56 Å, 1 V at 1.95 to 2.06 Å and 1 Fe at 2.14 to 2.23 Å", "O3, O18 and O22": "1 P at 1.51 to 1.52 Å, 1 Fe at 2.08 to 2.15 Å and 1 Co at 2.10 to 2.15 Å", "O4, O8, O9, O12, O13, O16, O17, O21 and O24": "1 P at 1.53 to 1.56 Å and 1 V at 1.84 to 1.88 Å (P–O–V 152 to 156°)"}, "shortest_distances_of_other_pairs_Å": {"Co–Fe": 2.84, "Fe–V": 2.93}, "lowest_mixture_of_other_formulas": [{"formula": "VPO4", "space_group": "Cmcm", "share_of_atoms": 0.333, "formation_energy_eV_per_atom": -2.574, "structure_is_from": "the Materials Project"}, {"formula": "Co3Fe4(PO4)6", "space_group": "P-1", "share_of_atoms": 0.257, "formation_energy_eV_per_atom": -2.156, "structure_is_from": "the Materials Project"}, {"formula": "FePO4", "space_group": "P-1", "share_of_atoms": 0.167, "formation_energy_eV_per_atom": -2.197, "structure_is_from": "the Materials Project"}, {"formula": "VP2O7", "space_group": "P-1", "share_of_atoms": 0.139, "formation_energy_eV_per_atom": -2.462, "structure_is_from": "Alexandria"}, {"formula": "Co(VO)2(PO4)2", "space_group": "P2_1/c", "share_of_atoms": 0.104, "formation_energy_eV_per_atom": -2.382, "structure_is_from": "the Materials Project"}], "energy_above_that_mixture_meV_per_atom": 41}, "structure": {"cell": {"a": 8.349, "b": 8.442, "c": 8.45, "alpha": 60.78, "beta": 61.08, "gamma": 61.18}, "sites": [["Co", "1a", 0, 0, 0], ["Fe", "1a", 0.3594, 0.3621, 0.3608], ["Fe", "1a", 0.8595, 0.8627, 0.8613], ["V", "1a", 0.2135, 0.2146, 0.2159], ["V", "1a", 0.5016, 0.5054, 0.5045], ["V", "1a", 0.7163, 0.7176, 0.7175], ["P", "1a", 0.105, 0.4029, 0.8163], ["P", "1a", 0.3182, 0.9012, 0.6053], ["P", "1a", 0.4017, 0.8167, 0.107], ["P", "1a", 0.6036, 0.321, 0.902], ["P", "1a", 0.8115, 0.1087, 0.4021], ["P", "1a", 0.9012, 0.6061, 0.3222], ["O", "1a", 0.0498, 0.2482, 0.84], ["O", "1a", 0.1006, 0.4458, 0.306], ["O", "1a", 0.1246, 0.9004, 0.7624], ["O", "1a", 0.1658, 0.363, 0.9821], ["O", "1a", 0.247, 0.8375, 0.0519], ["O", "1a", 0.2673, 0.4375, 0.6183], ["O", "1a", 0.3033, 0.0981, 0.4432], ["O", "1a", 0.3585, 0.9837, 0.1669], ["O", "1a", 0.3775, 0.7478, 0.5229], ["O", "1a", 0.4332, 0.6208, 0.2713], ["O", "1a", 0.4418, 0.3022, 0.1002], ["O", "1a", 0.4786, 0.8637, 0.6725], ["O", "1a", 0.52, 0.3783, 0.7485], ["O", "1a", 0.6, 0.8074, 0.9432], ["O", "1a", 0.613, 0.2706, 0.4344], ["O", "1a", 0.6669, 0.4835, 0.8645], ["O", "1a", 0.7479, 0.5197, 0.3803], ["O", "1a", 0.7622, 0.1306, 0.9027], ["O", "1a", 0.8037, 0.9435, 0.5977], ["O", "1a", 0.8378, 0.0566, 0.2455], ["O", "1a", 0.8611, 0.6705, 0.4834], ["O", "1a", 0.8977, 0.7655, 0.1324], ["O", "1a", 0.9411, 0.6002, 0.8038], ["O", "1a", 0.9794, 0.1713, 0.3611]], "relaxed_in": "r²SCAN+U (U = 2.3 eV on Co, 2.5 eV on Fe and 1 eV on V)", "before_relaxation": {"source": "a calculated one from the Materials Project", "space_group": "R3", "cell": {"a": 8.587, "c": 20.65}, "sites": [["Co", "3a", 0, 0, 0], ["Fe", "3a", 0, 0, 0.1391], ["Fe", "3a", 0, 0, 0.6394], ["V", "3a", 0, 0, 0.2822], ["V", "3a", 0, 0, 0.4985], ["V", "3a", 0, 0, 0.7836], ["P", "9b", 0.0007, 0.2876, 0.8934], ["P", "9b", 0.04, 0.667, 0.0563], ["O", "9b", 0.0004, 0.19, 0.8299], ["O", "9b", 0, 0.1912, 0.9548], ["O", "9b", 0.0098, 0.8091, 0.4504], ["O", "9b", 0.015, 0.1858, 0.5646], ["O", "9b", 0.0201, 0.8379, 0.0628], ["O", "9b", 0.1408, 0.6676, 0.994], ["O", "9b", 0.1695, 0.6839, 0.383], ["O", "9b", 0.1723, 0.4799, 0.885]]}}, "notes_on_the_results": {"notes": ["The crystal's relaxation began in space group R3 with 36 atoms in the primitive cell, and didn't keep that symmetry.", "Through its 6 O, Co shares a face with 1 Fe, and corners with 6 P. Through its 6 O, Fe1 shares faces with 2 V, and corners with 6 P. Through its 6 O, Fe2 shares faces with 1 Co and 1 V, and corners with 6 P. Through its 6 O, each V shares a face with 1 Fe, and corners with 6 P. Through its 4 O, each P shares corners with 1 Co, 2 Fe and 3 V.", "The FePO₄ in the mixture lies 17 meV per atom below a measured form, which is in space group P3_121 (COD 1518115).", "No other structure of this formula was found to lie lower.", "The magnetic order is undecided, since the lowest states are too close to rank with confidence.", "The gap depends on the order: in r²SCAN+U and on the same k-points, another state, with opposed spins and no net moment, has a gap that is 0.14 eV narrower.", "Occupations of the d shells' natural orbitals, out of 1 for each spin, with U = 2.3 eV on Co and 2.5 eV on Fe and 1 eV on V: Co, majority 1.00 × 3, 0.99 × 2 and minority 0.99, 0.98, 0.11, 0.10, 0.04; Fe2, majority 1.00 × 3, 0.99 × 2 and minority 0.98, 0.10, 0.07, 0.03 × 2; Fe1, majority 1.00 × 2, 0.99 × 3 and minority 0.98, 0.09, 0.07, 0.02 × 2; V3, majority 0.99, 0.31, 0.30, 0.24, 0.23 and minority 0.27 × 2, 0.18, 0.17, 0.11. Other sites are left out.", "The electrons with a U may settle in several states, and this is the lowest that a search found in this cell. The orbitals with a U have less symmetry than the starting structure, and the atoms were free to follow.", "The band gap is indirect, from a point near k = (0.3, 0.49, 0.63) to Γ. Both edges of the gap belong to the minority spin. The least direct gap within one spin lies at Γ. Here k is in the reciprocal axes of the conventional cell."]}, "run_times": {"relaxation_and_ground_state": ["The learned potential PET-OMat, first guess at the structure, which DFT may not use (36 atoms): 9 s on 4 vCPUs (Intel Xeon).", "r²SCAN+U single point, 7 runs (spin-polarised): from 75 s (36 atoms, 3×3×3 k-mesh) to 12 min (72 atoms, 24 k-points, light settings) on 16 vCPUs (AMD EPYC), summing to 50 min.", "r²SCAN+U search for the lowest filling of the orbitals, 3 runs (36 atoms, spin-polarised, light settings): from 7.3 min (8 k-points) to 51 min (9 k-points) on 4 vCPUs (AMD EPYC), summing to 79 min.", "r²SCAN+U single point, 76 runs: from 22 s (36 atoms, 48 k-points, light settings) to 6.1 min (72 atoms, 24 k-points, spin-polarised, light settings) on 16 vCPUs, summing to 2.9 h.", "r²SCAN+U relaxation, 8 runs (spin-polarised): from 4.1 min (36 atoms, 5×5×5 k-mesh, 2 steps) to 6.7 min (36 atoms, 48 k-points, 11 steps) on 16 vCPUs (AMD EPYC), summing to 42 min.", "r²SCAN+U single point with band energies, 2 runs (36 atoms, 144 k-points, spin-polarised): 2.9 min (bands at 52 k-points) and 4.9 min (bands at 230 k-points) on 16 vCPUs (AMD EPYC).", "Together these used 78 vCPU-hours."]}}